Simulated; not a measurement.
{"formula": "Ag3HfF7", "space_group": "Cm", "property": "elastic stiffness", "method": {"name": "r²SCAN, from the stresses under small strains with the atoms relaxed, at 0 K", "program": "dft", "known_error": "In our tests of r²SCAN on semiconductors and insulators without moments, the bulk modulus was typically 6% from the measured one (167 crystals), and the shear modulus 4%, mostly too high (57)."}, "notes": ["The values leave out spin–orbit coupling.", "The remaining notes are on the crystal's structure and ground state.", "r²SCAN puts Cu's and Ag's filled d levels too high, so such a compound's gap is typically 1 to 2 eV too narrow, and can close."], "caution": "Some of these results are doubtful; see the notes after them.", "structure": {"cell": {"a": 7.723, "b": 7.587, "c": 6.26, "beta": 119.99}, "sites": [["Ag", "2a", 0, 0, 0], ["Ag", "4b", 0.0086, 0.2142, 0.6043], ["Hf", "2a", 0.5547, 0, 0.1056], ["F", "2a", 0.3402, 0, 0.2049], ["F", "2a", 0.6288, 0, 0.8291], ["F", "2a", 0.8664, 0, 0.2779], ["F", "4b", 0.1432, 0.2883, 0.3343], ["F", "4b", 0.364, 0.1878, 0.8619]], "relaxed_in": "r²SCAN", "starting_structure": "a calculated one from the Alexandria database"}, "values": {"bulk_modulus_GPa": null, "shear_modulus_GPa": null, "young_modulus_GPa": null, "poisson_ratio": null, "elastically_stable": null, "elastic_constants_GPa": null, "density_g_per_cm3": 6.64}, "ground_state": {"method": "r²SCAN", "program": "dft", "energy_above_hull_meV_per_atom": 14, "magnetic_order": "none"}, "notes_on_the_results": {"notes": ["A strain of about 1% moves atoms by up to 0.16 Å, too far for the stresses to be taken as linear in it, so there are no reliable elastic constants. The crystal is very soft along that motion, or unstable. Atoms of the site F1, counting that element's sites in the structure's order, move furthest, one of them roughly along b, under the strain ε₂ = −1%, ε₄ = +1.5% (x along a and y in the plane of a and b).", "A linear fit to the stresses all the same gives, in GPa, C₁₁ = 81.9, C₁₂ = 43.4, C₁₃ = 45.4, C₂₂ = 47.5, C₂₃ = 34.8, C₃₃ = 84.2, C₄₄ = −13.2, C₅₅ = 19.2, C₆₆ = 19.2, C₁₅ = 15.5, C₂₅ = 7.3, C₃₅ = 14.5, C₄₆ = 1.6 (atoms relaxed under strains of about 1%, x along a and y in the plane of a and b). By those the crystal would be mechanically unstable. These numbers may be far off, and don't count as results."]}, "run_times": {"this_property": ["r²SCAN relaxation in a fixed cell for the elastic constants, 8 runs (11 atoms, 128 k-points): from 18 s (5 steps) to 34 s (7 steps) on 16 vCPUs (AMD EPYC), summing to 3.3 min."]}}